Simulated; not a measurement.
{"formula": "RuGe4P4", "space_group": "P1", "property": "electronic permittivity and Born charges", "method": {"name": "HSE06 perturbation theory, with the ions held, on the structure from r²SCAN", "program": "dft", "known_error": "In our tests of HSE06 on 19 crystals without moments, the electronic permittivity was typically 2% from the measured one, and at worst 35% too low."}, "notes": ["The indices and the reflectance, at normal incidence, hold well below the gap and above the vibrations, and the polarisability is by Clausius and Mossotti's relation. A single permittivity is a mean over directions, and the single index and the reflectance follow from the mean electronic permittivity. The principal indices are listed lowest first, and the birefringence is their spread.", "Tensors have x along a and y in the plane of a and b, and a Born tensor is that of the atom at its site's listed position, with a row for each direction of the field. An element's sites are numbered in the structure's order.", "The structure's stability wasn't tested in HSE06.", "The remaining notes are on the crystal's structure and ground state.", "The gap in r²SCAN is typically 20 to 30% too narrow, by our tests."], "caution": "Some of these results are doubtful; see the notes after them.", "values": {"electronic_permittivity": 13.8, "refractive_index": 3.72, "principal_refractive_indices": [3.651, 3.735, 3.777], "birefringence": 0.126, "reflectance_below_the_gap": 0.332, "electronic_polarisability_Å3_per_formula_unit": 31.6, "electronic_permittivity_tensor": [[13.9, 0.1, -0.4], [0.1, 13.9, 0.2], [-0.4, 0.2, 13.8]], "born_charges_e": [{"site": "Ru", "mean": -5.32, "tensor": [[-5.85, 1.05, 0.61], [0.66, -4.44, -0.15], [0.48, -0.02, -5.65]]}, {"site": "Ge1", "mean": 1.51, "tensor": [[1.45, -0.42, 0.12], [-0.19, 1.62, 0.12], [-0.33, 0.33, 1.48]]}, {"site": "Ge2", "mean": 2.2, "tensor": [[2.33, -0.04, -0.52], [0.16, 1.82, -0.08], [-0.15, -0.11, 2.46]]}, {"site": "Ge3", "mean": 2.16, "tensor": [[2.21, -0.04, 0.47], [-0.22, 2.14, -0.24], [0.18, -0.19, 2.14]]}, {"site": "Ge4", "mean": 2.11, "tensor": [[2.24, 0, -0.47], [-0.17, 1.95, 0.23], [-0.02, 0.1, 2.14]]}, {"site": "P1", "mean": -0.32, "tensor": [[-0.29, -0.14, 0.38], [-0.22, -0.39, -0.01], [0.46, -0.27, -0.29]]}, {"site": "P2", "mean": -0.3, "tensor": [[-0.38, 0.07, -0.33], [0.09, -0.41, -0.25], [-0.31, -0.16, -0.12]]}, {"site": "P3", "mean": -0.15, "tensor": [[0.08, -0.44, -0.43], [-0.28, -0.45, 0.4], [-0.29, 0.18, -0.07]]}, {"site": "P4", "mean": -1.91, "tensor": [[-1.79, -0.03, 0.18], [0.17, -1.84, -0.01], [-0.02, 0.14, -2.09]]}]}, "structure": {"cell": {"a": 5.081, "b": 5.783, "c": 6.339, "alpha": 85.69, "beta": 68.44, "gamma": 70.76}, "sites": [["Ru", "1a", 0, 0, 0], ["Ge", "1a", 0.2368, 0.3325, 0.4289], ["Ge", "1a", 0.3567, 0.5804, 0.881], ["Ge", "1a", 0.6673, 0.7642, 0.224], ["Ge", "1a", 0.8401, 0.9642, 0.6855], ["P", "1a", 0.1535, 0.0059, 0.3098], ["P", "1a", 0.3295, 0.2116, 0.7631], ["P", "1a", 0.6307, 0.3915, 0.1179], ["P", "1a", 0.7639, 0.6296, 0.562]], "relaxed_in": "r²SCAN", "starting_structure": "a calculated one from the Alexandria database"}, "ground_state": {"method": "r²SCAN", "program": "dft", "energy_above_hull_meV_per_atom": 34, "magnetic_order": "none"}, "notes_on_the_results": {"notes": ["Those differ slightly, which adds to the error of any difference between the runs, and can by itself fail a check.", "The field's first k-mesh was too coarse, so HSE06's response is from a finer one.", "Where the gap without exact exchange is narrow or closed, as it is here, HSE06's electronic permittivity can be far off."]}, "run_times": {"this_property": ["HSE06 single point (9 atoms, 60 k-points): 18 s on 16 vCPUs (AMD EPYC).", "HSE06 DFPT permittivity and Born charges with their ground state (9 atoms, 60 k-points): 22 min on 16 vCPUs (Intel Xeon).", "r²SCAN DFPT permittivity and Born charges with their ground state (9 atoms, 60 k-points): 1.9 min on 16 vCPUs (Intel Xeon).", "r²SCAN DFPT permittivity and Born charges with their ground state (9 atoms, 150 k-points, further k-points of its own for the field's response): 2.0 min on 16 vCPUs (Intel Xeon).", "HSE06 DFPT permittivity and Born charges with their ground state (9 atoms, 210 k-points, further k-points of its own for the field's response): 5.5 min on 32 vCPUs (Intel Xeon).", "Together these used 10 vCPU-hours."]}}